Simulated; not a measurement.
{"formula": "C12H24B2F8Na5NdO21", "space_group": "R32", "property": "orbital make-up of the electronic states", "method": {"name": "r²SCAN+rVV10, with Löwdin's projections of the states", "program": "our DFT code", "known_error": "In our tests on 61 crystals, our DFT code and VASP agreed within 0.05 eV on a centre and 1 point on a share nine times in ten, but another choice of orbitals often changes a share by 10 to 60% of itself, and typically moves a centre by 0.1 eV, or by 0.3 for an early metal's d and 0.7 for a metal's p."}, "notes": ["Our DFT code projects the states on free atoms' orbitals, made orthogonal by Löwdin's method, and our own script averages over energy, so counts and shares are approximate.", "A shell's centre is the mean energy of the middle 80% of its filled states, over all its element's atoms, and its marks are the means around their 10% and 90% points. Its count includes its share of the bonds, so a formally empty shell has one too.", "What a shell has below the lowest energy that is counted, as in the 2s bands of N, O and F, is left out, so its count can be short.", "Energies are from the valence-band top, and states are counted down to −12 eV. A shell may have gaps between its marks, so its centre is a mean and needn't be a level. Weight in a distant band can pull a mark far out, and the centre too.", "The shares of the highest filled and the lowest empty state are means over any states that are degenerate with them. Those within 0.3 eV can differ, since a flatter band nearby can outweigh that state.", "The rest of the states lies in shells that aren't named, such as most elements' outer s, or in no orbital, as between the atoms. Most metals' empty p shells aren't projected on, so their neighbours' counts and shares take in part of that weight.", "The d shell of Nd is wide enough to take in part of the neighbours' states, so its weight in the filled states can be too high.", "The remaining notes are on the crystal's structure and ground state.", "Nd is calculated as trivalent, with its 4f electrons held in the core, so their moment and levels are left out. Its PAW file is pslibrary's, regenerated with an added f projector that was set by agreement with VASP.", "The gap in r²SCAN+rVV10 is usually too narrow, but the 4f levels that are left out, above all Pr's and Tb's, can really lie inside a wide gap, and make the real one narrower still."], "caution": "The crystal's structure or ground state is in some doubt; see the notes after the results.", "values": {"filled_shells": {"Nd 5d": {"electrons_per_atom": 1.2, "centre_eV": -3.55, "lower_mark_eV": -7.6, "upper_mark_eV": -0.9}, "H 1s": {"electrons_per_atom": 0.5, "centre_eV": -5.62, "lower_mark_eV": -9.2, "upper_mark_eV": -1.6}, "B 2p": {"electrons_per_atom": 0.8, "centre_eV": -6.29, "lower_mark_eV": -6.5, "upper_mark_eV": -5.4}, "C 2p": {"electrons_per_atom": 2.3, "centre_eV": -5.25, "lower_mark_eV": -8.5, "upper_mark_eV": -1.7}, "O 2p": {"electrons_per_atom": 4.8, "centre_eV": -2.97, "lower_mark_eV": -7.0, "upper_mark_eV": -0.4}, "F 2p": {"electrons_per_atom": 5.6, "centre_eV": -4.06, "lower_mark_eV": -6.9, "upper_mark_eV": -2.4}}, "shares_within_0.3_eV_of_the_valence_band_top_percent": {"O 2p": 83, "C 2p": 9, "H 1s": 5, "the rest": 3}, "shares_within_0.3_eV_of_the_conduction_band_bottom_percent": {"C 2p": 47, "O 2p": 28, "Nd 5d": 9, "H 1s": 8, "the rest": 9}, "shares_of_the_highest_filled_state_percent": {"O 2p": 86, "C 2p": 8, "H 1s": 3, "the rest": 3}, "shares_of_the_lowest_empty_state_percent": {"C 2p": 45, "O 2p": 23, "Nd 5d": 17, "H 1s": 7, "the rest": 8}}, "structure": {"cell": {"a": 9.41, "c": 28.049}, "sites": [["Na", "6c", 0, 0, 0.3094], ["Na", "9d", 0.3076, 0, 0], ["Nd", "3b", 0, 0, 0.5], ["H", "18f", 0.0137, 0.5869, 0.4462], ["H", "18f", 0.0098, 0.8501, 0.1806], ["H", "18f", -0.0468, 0.6898, 0.3689], ["H", "18f", 0.0941, 0.2096, 0.606], ["B", "6c", 0, 0, 0.0656], ["C", "18f", -0.0083, 0.4825, 0.0999], ["C", "18f", 0.0305, 0.7603, 0.1997], ["O", "9e", 0.7318, 0, 0.5], ["O", "18f", 0.0298, 0.2043, 0.4421], ["O", "18f", 0.0736, 0.8484, 0.6368], ["O", "18f", 0.0737, 0.2352, 0.2676], ["F", "6c", 0, 0, 0.1152], ["F", "18f", 0.0743, 0.9118, 0.9514]], "relaxed_in": "r²SCAN+rVV10", "starting_structure": "a measured one from the Crystallography Open Database"}, "ground_state": {"method": "r²SCAN+rVV10", "program": "our DFT code", "energy_above_hull_meV_per_atom": 119, "magnetic_order_without_4f_moments": "none"}, "notes_on_the_results": {"notes": ["The remaining notes are on the crystal's structure and ground state.", "Its volume ends 7% smaller than in the measured structure from which it began."]}, "run_times": {"this_property": ["Our DFT code, r²SCAN+rVV10 single point with density of states (73 atoms, 4×4×4 k-mesh, 7×7×7 k-mesh for the density of states): 5.6 min on 16 vCPUs (Intel Xeon)."]}}